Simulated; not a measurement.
{"formula": "RbRuOsO6", "space_group": "Imma", "property": "orbital make-up of the electronic states", "method": {"name": "r²SCAN, with Löwdin's projections of the states", "program": "our DFT code", "known_error": "In our tests on 61 crystals, our DFT code and VASP agreed within 0.05 eV on a centre and 1 point on a share nine times in ten, but another choice of orbitals often changes a share by 10 to 60% of itself, and typically moves a centre by 0.1 eV, or by 0.3 for an early metal's d and 0.7 for a metal's p."}, "notes": ["Our DFT code projects the states on free atoms' orbitals, made orthogonal by Löwdin's method, and our own script averages over energy, so counts and shares are approximate.", "A shell's centre is the mean energy of the middle 80% of its filled states, over all its element's atoms, and its marks are the means around their 10% and 90% points. Its count includes its share of the bonds, so a formally empty shell has one too.", "What a shell has below the lowest energy that is counted, as in the 2s bands of N, O and F, is left out, so its count can be short.", "Energies are from the Fermi level, and states are counted down to −12 eV, or −17 for Rb 4p. A shell may have gaps between its marks, so its centre is a mean and needn't be a level. Weight in a distant band can pull a mark far out, and the centre too.", "Densities of states are of both spins, and are converged to about 5%, except beside narrow peaks and in dips. Those at the Fermi level are averaged over about 0.1 eV, so beside a steep edge they take in its tail.", "The empty d shell of Rb isn't projected on, though those of Ca, Sr and Ba are. So the other atoms' figures take in part of that weight, and can read up to about a fifth higher than they would beside one of those three.", "The rest of the states lies in shells that aren't named, such as most elements' outer s, or in no orbital, as between the atoms. Most metals' empty p shells aren't projected on, so their neighbours' counts and shares take in part of that weight.", "These states are calculated without spin–orbit coupling, which would split Os 5d and Rb 4p.", "The remaining notes are on the crystal's structure and ground state.", "Without a U, r²SCAN can turn an insulating oxide or halide with moments into a metal.", "The magnetic orders were compared without spin–orbit coupling, which is strong on Ru and Os, and can change which is lowest.", "r²SCAN can give a metal moments that are too large, or that the real one lacks, and can choose the wrong order."], "caution": "The crystal's structure or ground state is in some doubt; see the notes after the results.", "values": {"filled_shells": {"Rb 4p": {"electrons_per_atom": 6.0, "centre_eV": -10.36, "lower_mark_eV": -10.4, "upper_mark_eV": -10.3}, "Ru 4d": {"electrons_per_atom": 5.6, "centre_eV": -4.41, "lower_mark_eV": -7.8, "upper_mark_eV": -0.7}, "Os 5d": {"electrons_per_atom": 5.0, "centre_eV": -5.66, "lower_mark_eV": -8.2, "upper_mark_eV": -0.6}, "O 2p": {"electrons_per_atom": 4.8, "centre_eV": -4.14, "lower_mark_eV": -7.5, "upper_mark_eV": -1.6}}, "states_at_the_fermi_level_per_eV_per_atom": 0.22, "mean_states_per_eV_per_atom_in_ranges_from_the_fermi_level": {"−1.5 to 0 eV": 0.37, "−0.3 to 0 eV": 0.31, "0 to 0.3 eV": 0.3, "0 to 1.5 eV": 0.48}, "shares_at_the_fermi_level_percent": {"O 2p": 48, "Os 5d": 32, "Ru 4d": 18, "the rest": 3}, "states_at_the_fermi_level_per_eV_per_atom_of_its_element": {"Ru 4d": 0.34, "Os 5d": 0.62, "O 2p": 0.15}}, "structure": {"cell": {"a": 7.092, "b": 7.191, "c": 10.105}, "sites": [["Rb", "4e", 0, 0.25, 0.6238], ["Ru", "4c", 0.25, 0.25, 0.25], ["Os", "4a", 0, 0, 0], ["O", "4e", 0, 0.25, 0.3155], ["O", "4e", 0, 0.25, 0.9356], ["O", "16j", 0.1888, 0.055, 0.1231]], "relaxed_in": "r²SCAN", "starting_structure": "a calculated one from the Alexandria database"}, "ground_state": {"method": "r²SCAN", "program": "our DFT code", "energy_above_hull_meV_per_atom": 26, "magnetic_order": "antiferromagnetic"}, "notes_on_the_results": {"notes": ["Within 1.5 eV of the Fermi level the density of states, per eV and atom and averaged over about 0.1 eV, is highest (0.74) at +1.45 eV. Unaveraged, it is under 0.002, as in a gap or a very light band, from about −1.73 to −1.43 eV.", "The remaining notes are on the crystal's structure and ground state.", "In its magnetic order, a distortion shifts atoms by up to 0.07 Å, which is averaged out in the structure that is given."]}, "run_times": {"this_property": ["Our DFT code, r²SCAN single point with density of states (36 atoms, 100 k-points, 630-point k-mesh for the density of states, spin-polarised): 11 min on 16 vCPUs (Intel Xeon)."]}}